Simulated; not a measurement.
{"formula": "Sc5As2P2", "space_group": "Cmce", "property": "Bader charges", "method": {"name": "r²SCAN, with Bader's analysis of the density", "program": "our DFT code", "known_error": "In our tests on over 100 crystals, our DFT code's and VASP's mean charges of an element differed by 0.01 e in the median, and by about 0.3 e at most, in perchlorates, where our DFT code's match a calculation with all the electrons."}, "notes": ["Sites are numbered by element in the order of the structure's list, and are given only where an element's atoms differ by 0.05 e or more.", "A Bader charge is not an oxidation state: in a salt it's usually smaller, and in an alloy it also counts how the atoms share the space.", "Our own script averages the atoms' charges, and gives any maximum of the density on a bond between two like atoms of a non-metal or metalloid to those atoms.", "Electrons between the atoms, as in an electride, count as an atom's unless the density has a maximum there."], "caution": "The crystal's structure or ground state is in some doubt; see the notes after the results.", "values": {"mean_charges_e": {"Sc": 1.53, "As": -1.88, "P": -1.93}, "charges_of_unlike_sites_e": {"Sc1": 1.46, "Sc2": 1.54}, "mean_basin_volumes_Å3": {"Sc": 11.5, "As": 30.7, "P": 25.6}}, "structure": {"cell": {"a": 13.343, "b": 7.132, "c": 7.14}, "sites": [["Sc", "4a", 0, 0, 0], ["Sc", "16g", 0.132, 0.1586, 0.3416], ["As", "8d", 0.2014, 0, 0], ["P", "8f", 0, 0.1455, 0.6435]], "relaxed_in": "r²SCAN", "starting_structure": "a calculated one from the Alexandria database"}, "ground_state": {"method": "r²SCAN", "program": "our DFT code", "energy_above_hull_meV_per_atom": 62, "magnetic_order": "ferromagnetic"}, "notes_on_the_results": {"notes": ["The remaining notes are on the crystal's structure and ground state.", "DFT often gives a metal weak moments that the real one lacks, so this one's may not be real."]}, "run_times": {"this_property": ["Our DFT code, r²SCAN single point with Bader charges (18 atoms, 300 k-points, spin-polarised): 54 s on 16 vCPUs (AMD EPYC)."]}}